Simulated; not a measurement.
{"material": "amorphous SiO₂/largely crystalline HfO₂ with an oxide layer of 50% B and 50% Mg", "family": "dipole layers between amorphous silica and largely crystalline hafnia", "design": {"dopant": "Mg", "codopant": "B", "share": 50}, "added_cations_1e14_per_cm2": {"B": 3.63, "Mg": 3.63}, "method": "Learned potentials made this structure. NEP89 quenched the two films, and PET-MAD relaxed them, and then, with every mass set to 25 u, melted the middle of the stack at 5000 K, held it at 3200 K for 4.5 ps, cooled it to 1400 K in 9 ps and then to 100 K, and relaxed it. r²SCAN at 500 eV (PAW, Γ point, dipole correction) then relaxed it for up to 12 steps, towards 0.12 eV/Å. Atoms tagged 0 stayed where the potentials put them, and those tagged 2 moved as one body. The undoped stacks' and crystalline oxides' values were calculated beforehand in the DFT code, with the same PAW files. A threshold shift is the vacuum step of a blank, which is the same stack with a layer of HfO₂, less this stack's.", "check_against_measurements": "This method missed its check: for six elements, differences between mean shifts were 0.32 V off, where 0.25 was allowed and predicting no change gives 0.44. That supports a large change's direction, and not its size. The other quantities are unchecked.", "limits": "There is no silicon channel, gate metal or fixed charge, and the layer was put at the interface by hand. The potentials have no explicit long-range electrostatics. PET-MAD's energies favour large dipoles more than r²SCAN's do, so it probably exaggerates differences between layers. The slab's free faces can set its gap. The melt's height is fixed by an assumed volume for each oxide, which the added thickness mostly repeats.", "note": "This is one small glass. Its step scatters from glass to glass by 0.6 to 1.2 V, depending on the layer, so only the mean of many is a prediction. A state's shares are as the DFT code divides it among the atoms, and another division would give other shares.", "zero_of_the_shifts": "The blank only adds HfO₂ to HfO₂, which should shift nothing, yet its vacuum step lies 0.26 ± 0.05 V from that of the stack with no layer, for an unknown cause. So the zero of these shifts is unsure by about that much, and those from the blank were mostly more negative than the measured ones. This layer's mean shift is negative from the blank and positive from the stack with no layer, so the calculation doesn't show which way it moves a threshold.", "threshold_shift_of_all_cells_V": {"mean": -0.23, "standard_error": 0.079, "cells": 127, "mean_from_the_stack_with_no_layer": 0.039}, "r2SCAN": {"vacuum_step_hafnia_less_silica_eV": -1.393, "slab_gap_eV": 4.221, "highest_filled_state_shares": {"Si": 0.04, "O": 0.93, "Hf": 0.0, "Mg": 0.02, "B": 0.01}, "lowest_empty_state_shares": {"Si": 0.0, "O": 0.4, "Hf": 0.6, "Mg": 0.0, "B": 0.0}, "threshold_shift_V": 0.145, "largest_force_left_eV_per_angstrom": 0.114, "dopants": {"B": {"effective_coordination_number": 2.91, "oxygen_bond_angstrom": 1.371, "share_of_its_oxygens_on_Si": 0.27, "share_of_its_oxygens_on_Hf": 0.45}, "Mg": {"effective_coordination_number": 4.41, "oxygen_bond_angstrom": 2.055, "share_of_its_oxygens_on_Si": 0.33, "share_of_its_oxygens_on_Hf": 0.6}}, "Si_O_Si_bridges": 44, "oxygens_on_one_Si": 8, "O_O_bonds": 0}, "structure_from_the_learned_potentials": {"cell_angstrom": [10.5, 10.5, 28.0], "elements": "Si O O O O O O Si O Si O O Si O Si Si O O O O O O O Si O Si Si Si O Si O O Si O Si O O O Si Si O O O O O O Si Si O O O O O O Si Si O O O O O Si Si O O O O Si O Si O Si Hf O O Hf O O Hf Hf Hf O O Hf O O Hf O O O O O O Hf Hf O O Hf O O O O O O O O Hf O O Hf O O Hf Hf O O Hf O O O O O O Hf O Hf O O O Hf O O O Hf Hf Hf Hf O O O O O Hf Hf O O Mg O O B Mg Mg O B O O Mg B O O B O", "tags": "111010101010111010011001010101100011111010010110000111001101001101000001211112221112221121212212111211121112221221221211222121111212212121212222111111111111111111", "positions_angstrom": [[8.281, 3.355, 11.301], [2.849, 10.322, 11.034], [2.578, 7.774, 11.601], [4.388, 4.452, 5.949], [2.993, 3.776, 15.56], [7.135, 4.186, 5.882], [1.825, 2.239, 11.612], [8.097, 5.47, 6.258], [7.047, 2.558, 11.967], [2.338, 1.19, 5.694], [6.315, 1.356, 9.704], [5.652, 2.505, 7.327], [5.688, 7.339, 9.539], [7.067, 6.472, 9.761], [10.026, 5.515, 12.106], [0.326, 8.301, 8.319], [8.419, 9.41, 11.217], [5.387, 7.601, 7.927], [7.51, 8.94, 6.86], [6.258, 0.118, 12.07], [4.712, 2.232, 16.794], [2.685, 3.723, 7.662], [7.8, 0.941, 7.451], [0.63, 3.026, 10.822], [9.202, 10.196, 5.305], [6.001, 1.501, 11.302], [0.176, 9.542, 5.636], [3.691, 2.282, 15.411], [9.549, 5.746, 5.557], [3.094, 1.417, 10.99], [9.719, 6.988, 11.584], [5.148, 8.707, 5.665], [6.307, 1.23, 8.098], [0.181, 9.492, 7.25], [1.944, 9.002, 10.782], [3.418, 5.439, 12.706], [9.584, 8.209, 9.313], [4.512, 6.596, 10.385], [7.36, 5.109, 8.955], [5.132, 10.328, 5.921], [0.043, 5.614, 13.676], [1.743, 5.409, 5.721], [5.978, 4.854, 8.163], [0.572, 4.624, 11.228], [0.517, 6.892, 7.528], [3.352, 1.802, 9.432], [3.788, 6.726, 11.866], [0.481, 6.482, 5.954], [0.49, 7.967, 5.169], [2.345, 2.781, 5.236], [3.814, 0.568, 5.376], [6.0, 8.716, 10.346], [1.686, 8.607, 9.212], [9.639, 2.468, 11.183], [2.765, 4.144, 6.091], [6.256, 7.944, 6.596], [7.802, 3.859, 9.85], [9.9, 0.475, 18.972], [8.501, 5.274, 7.833], [4.482, 1.897, 11.632], [6.557, 0.323, 5.258], [7.849, 10.387, 6.189], [6.884, 9.223, 11.608], [0.461, 9.298, 11.354], [1.267, 0.123, 5.064], [0.927, 2.743, 9.257], [5.297, 0.058, 7.547], [2.272, 2.344, 8.407], [1.971, 1.234, 7.277], [5.749, 4.013, 6.773], [7.004, 6.656, 5.978], [9.66, 8.462, 10.916], [9.994, 2.217, 22.501], [7.307, 2.425, 17.298], [7.194, 3.93, 19.356], [0.472, 5.794, 18.852], [1.945, 0.301, 19.266], [3.596, 3.966, 22.927], [2.154, 7.464, 21.406], [4.745, 5.714, 22.494], [3.16, 4.096, 17.754], [7.236, 0.498, 19.152], [1.927, 9.228, 17.219], [9.992, 5.716, 22.509], [5.994, 5.715, 20.909], [6.036, 0.464, 22.875], [0.485, 9.18, 18.712], [1.967, 7.465, 19.208], [8.845, 7.467, 22.936], [6.704, 7.462, 19.286], [8.848, 0.473, 22.936], [7.572, 0.641, 15.486], [8.846, 3.965, 22.931], [4.743, 9.212, 22.499], [3.061, 7.426, 17.231], [0.744, 9.209, 20.924], [2.206, 2.243, 17.715], [6.544, 2.241, 15.354], [9.927, 7.455, 18.572], [0.787, 3.968, 22.874], [10.01, 1.971, 16.862], [9.986, 9.751, 16.802], [7.464, 5.75, 17.226], [3.272, 9.213, 21.112], [4.719, 3.859, 18.964], [4.735, 0.588, 18.917], [8.466, 0.551, 17.35], [8.524, 2.217, 21.112], [0.788, 0.466, 22.874], [7.41, 7.466, 21.402], [1.914, 4.081, 19.345], [3.596, 7.464, 22.926], [9.995, 9.216, 22.511], [6.141, 5.572, 18.768], [8.523, 9.218, 21.125], [3.268, 5.715, 21.11], [0.483, 2.251, 18.772], [0.751, 2.215, 20.918], [6.072, 7.49, 14.967], [8.088, 3.516, 14.981], [0.742, 5.719, 20.922], [3.275, 2.213, 21.117], [6.037, 3.971, 22.874], [5.943, 2.28, 18.82], [3.597, 0.462, 22.93], [5.995, 9.315, 18.791], [9.967, 4.032, 18.6], [1.81, 5.632, 17.316], [7.0, 8.31, 12.943], [7.41, 0.467, 21.408], [4.435, 5.979, 17.72], [8.522, 5.717, 21.121], [6.036, 7.461, 22.87], [7.67, 7.447, 16.19], [7.407, 3.968, 21.402], [3.176, 0.322, 17.668], [4.743, 2.214, 22.506], [10.18, 5.098, 15.883], [5.997, 2.221, 20.924], [4.817, 7.454, 12.985], [0.786, 7.467, 22.884], [5.997, 9.21, 20.917], [2.158, 3.964, 21.401], [2.16, 0.463, 21.403], [8.256, 5.812, 14.586], [8.633, 4.673, 12.174], [4.46, 5.812, 14.384], [7.359, 9.135, 17.29], [4.82, 2.064, 14.307], [5.969, 7.787, 13.637], [8.912, 3.839, 16.914], [1.638, 5.374, 15.21], [6.073, 4.648, 14.686], [9.998, 9.192, 15.46], [4.434, 8.955, 17.572], [0.069, 9.928, 14.538], [0.702, 0.847, 15.633], [9.639, 5.529, 14.75], [2.7, 0.998, 15.602], [9.368, 7.974, 15.364], [7.405, 4.684, 14.698], [3.023, 6.785, 15.386]]}, "structure_after_r2SCAN": {"cell_angstrom": [10.5, 10.5, 28.0], "elements": "Si O O O O O O Si O Si O O Si O Si Si O O O O O O O Si O Si Si Si O Si O O Si O Si O O O Si Si O O O O O O Si Si O O O O O O Si Si O O O O O Si Si O O O O Si O Si O Si Hf O O Hf O O Hf Hf Hf O O Hf O O Hf O O O O O O Hf Hf O O Hf O O O O O O O O Hf O O Hf O O Hf Hf O O Hf O O O O O O Hf O Hf O O O Hf O O O Hf Hf Hf Hf O O O O O Hf Hf O O Mg O O B Mg Mg O B O O Mg B O O B O", "tags": "111010101010111010011001010101100011111010010110000111001101001101000001211112221112221121212212111211121112221221221211222121111212212121212222111111111111111111", "positions_angstrom": [[8.253, 3.274, 11.212], [2.899, 10.229, 11.024], [2.541, 7.648, 11.509], [4.388, 4.452, 5.949], [2.563, 3.132, 15.575], [7.135, 4.186, 5.882], [1.795, 2.092, 11.609], [8.097, 5.47, 6.258], [7.025, 2.506, 11.906], [2.338, 1.19, 5.694], [6.312, 1.271, 9.701], [5.652, 2.505, 7.327], [5.695, 7.293, 9.529], [7.075, 6.422, 9.778], [9.987, 5.383, 12.139], [0.326, 8.301, 8.319], [8.406, 9.166, 11.403], [5.387, 7.601, 7.927], [7.51, 8.94, 6.86], [6.317, 0.055, 12.092], [4.356, 1.659, 16.781], [2.685, 3.723, 7.662], [7.8, 0.941, 7.451], [0.622, 2.926, 10.835], [9.202, 10.196, 5.305], [6.002, 1.408, 11.291], [0.176, 9.542, 5.636], [3.309, 1.67, 15.426], [9.549, 5.746, 5.557], [3.1, 1.331, 10.98], [9.865, 6.885, 11.642], [5.148, 8.707, 5.665], [6.307, 1.23, 8.098], [0.181, 9.492, 7.25], [1.956, 8.938, 10.759], [3.316, 5.166, 12.398], [9.616, 8.187, 9.364], [4.492, 6.514, 10.28], [7.365, 5.072, 8.948], [5.132, 10.328, 5.921], [-0.212, 5.3, 13.76], [1.743, 5.409, 5.721], [5.978, 4.854, 8.163], [0.574, 4.491, 11.322], [0.517, 6.892, 7.528], [3.339, 1.772, 9.435], [3.702, 6.534, 11.719], [0.481, 6.482, 5.954], [0.49, 7.967, 5.169], [2.345, 2.781, 5.236], [3.814, 0.568, 5.376], [5.988, 8.637, 10.4], [1.694, 8.619, 9.18], [9.612, 2.378, 11.149], [2.765, 4.144, 6.091], [6.256, 7.944, 6.596], [7.786, 3.748, 9.746], [9.527, -0.142, 18.954], [8.501, 5.274, 7.833], [4.487, 1.801, 11.633], [6.557, 0.323, 5.258], [7.849, 10.387, 6.189], [6.843, 9.091, 11.706], [0.488, 9.252, 11.371], [1.267, 0.123, 5.064], [0.928, 2.725, 9.262], [5.297, 0.058, 7.547], [2.272, 2.344, 8.407], [1.971, 1.234, 7.277], [5.749, 4.013, 6.773], [7.004, 6.656, 5.978], [9.704, 8.358, 10.984], [9.601, 1.605, 22.493], [6.959, 1.797, 17.288], [6.814, 3.32, 19.345], [0.093, 5.176, 18.84], [1.568, -0.335, 19.259], [3.203, 3.354, 22.919], [1.76, 6.852, 21.398], [4.351, 5.102, 22.486], [2.793, 3.5, 17.75], [6.864, -0.108, 19.154], [1.551, 8.602, 17.198], [9.599, 5.104, 22.501], [5.601, 5.103, 20.901], [5.643, -0.148, 22.867], [0.112, 8.552, 18.704], [1.574, 6.856, 19.199], [8.451, 6.855, 22.928], [6.332, 6.849, 19.279], [8.454, -0.139, 22.928], [7.192, 0.031, 15.473], [8.452, 3.353, 22.923], [4.35, 8.599, 22.491], [2.69, 6.809, 17.193], [0.35, 8.597, 20.916], [1.868, 1.621, 17.765], [6.166, 1.625, 15.35], [9.54, 6.837, 18.541], [0.394, 3.356, 22.866], [9.67, 1.339, 16.834], [9.631, 9.146, 16.766], [7.043, 5.138, 17.204], [2.878, 8.601, 21.104], [4.345, 3.239, 18.955], [4.376, -0.022, 18.888], [8.094, -0.07, 17.343], [8.13, 1.605, 21.104], [0.394, -0.146, 22.866], [7.016, 6.854, 21.394], [1.541, 3.503, 19.331], [3.202, 6.852, 22.918], [9.601, 8.603, 22.503], [5.752, 4.959, 18.766], [8.129, 8.606, 21.117], [2.875, 5.102, 21.102], [0.117, 1.63, 18.752], [0.357, 1.603, 20.91], [5.849, 7.094, 14.95], [7.659, 2.942, 14.968], [0.349, 5.107, 20.914], [2.881, 1.601, 21.109], [5.644, 3.359, 22.866], [5.581, 1.674, 18.806], [3.203, -0.15, 22.922], [5.632, 8.705, 18.787], [9.606, 3.412, 18.556], [1.426, 5.044, 17.29], [6.76, 8.186, 13.041], [7.017, -0.145, 21.4], [4.027, 5.377, 17.765], [8.128, 5.105, 21.113], [5.642, 6.849, 22.862], [7.358, 6.842, 16.232], [7.014, 3.355, 21.394], [2.804, -0.313, 17.676], [4.349, 1.602, 22.498], [9.801, 4.444, 15.832], [5.603, 1.609, 20.916], [4.645, 7.154, 12.964], [0.393, 6.854, 22.876], [5.604, 8.598, 20.909], [1.765, 3.352, 21.393], [1.766, -0.149, 21.395], [7.907, 5.243, 14.561], [8.557, 4.632, 12.023], [4.178, 5.41, 14.176], [7.023, 8.537, 17.312], [4.429, 1.452, 14.311], [5.762, 7.515, 13.652], [8.583, 3.173, 16.848], [1.274, 4.775, 15.252], [5.689, 4.173, 14.61], [9.7, 8.506, 15.464], [4.065, 8.319, 17.592], [-0.226, 9.191, 14.506], [0.332, 0.154, 15.609], [9.299, 5.039, 14.748], [2.334, 0.374, 15.637], [9.11, 7.262, 15.446], [7.018, 4.136, 14.67], [2.723, 6.147, 15.349]]}, "run_times": ["melt and quench of 2 cells with the learned potential PET-MAD, 64 runs (162 atoms): 2,674 to 4,575 s each on 4 vCPUs (AMD EPYC, Intel Xeon).", "r²SCAN relaxation, 128 runs (162 atoms): 99 to 1,332 s each on 16 vCPUs (AMD EPYC, Intel Xeon).", "HSE06 single point, 4 runs (162 atoms): 365 to 832 s each on 16 vCPUs (AMD EPYC, Intel Xeon)."]}